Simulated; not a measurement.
{"formula": "SrPd2B2C", "space_group": "I4/mmm", "property": "Bader charges", "method": {"name": "r²SCAN, with Bader's analysis of the density", "program": "our DFT code", "known_error": "In our tests on over 100 crystals, our DFT code's and VASP's mean charges of an element differed by 0.01 e in the median, and by about 0.3 e at most, in perchlorates, where our DFT code's match a calculation with all the electrons."}, "notes": ["A Bader charge is not an oxidation state: in a salt it's usually smaller, and in an alloy it also counts how the atoms share the space.", "Our own script averages the atoms' charges, and gives any maximum of the density on a bond between two like atoms of a non-metal or metalloid to those atoms.", "Electrons between the atoms, as in an electride, count as an atom's unless the density has a maximum there."], "values": {"mean_charges_e": {"Sr": 1.44, "Pd": -0.33, "B": 0.82, "C": -2.43}, "mean_basin_volumes_Å3": {"Sr": 16.2, "Pd": 17.5, "B": 6.1, "C": 17.0}}, "structure": {"cell": {"a": 3.947, "c": 10.332}, "sites": [["Sr", "2a", 0, 0, 0], ["Pd", "4d", 0, 0.5, 0.25], ["B", "4e", 0, 0, 0.3585], ["C", "2b", 0, 0, 0.5]], "relaxed_in": "r²SCAN", "starting_structure": "a calculated one from the Alexandria database"}, "ground_state": {"method": "r²SCAN", "program": "our DFT code", "energy_above_hull_meV_per_atom": 49, "magnetic_order": "none"}, "run_times": {"this_property": ["Our DFT code, r²SCAN single point with Bader charges (6 atoms, 1,125 k-points): 13 s on 4 vCPUs (AMD EPYC)."]}}